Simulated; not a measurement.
{"property": "migration barrier of a dopant or an impurity", "host": "SiC", "host_structure": "4H", "guest": "Br", "defect": "interstitial Br", "charge": 1, "unpaired_electrons": 0, "choice_of_charge": "A rough first look in r²SCAN tried the charges +1 and −1. This one was taken as the lowest of those over part of the gap. It needn't be the stable one at a given Fermi level.", "definition": "The highest point of the lowest path that was found on which the guest can travel without end in at least one direction, counted from the defect's lowest form (a form is a relaxed local minimum), at a fixed charge and spin. As for diffusion in equilibrium, the path needn't pass through that form, though a guest that starts there has to get out of it first. The guest may take a host atom's site while that atom stays beside it (within 3.3 Å for the lowest form, unless the path has a lower one, and about 4.7 Å on the way, or 0.3 Å more in the larger cell). It leaves out the energy to form the defect, and any trapping at others.", "method": "Plane-wave PAW DFT in our DFT code, on the host's r²SCAN lattice, with the supercell fixed and all atoms free. Forms were relaxed from many starts and joined by climbing-image elastic bands, in r²SCAN at 420 eV, in 96 sites with one mean-value k-point. The search then went on from its low forms and hops in 400 sites with one mean-value k-point. In all it took 106 relaxations and 96 bands in r²SCAN. r²SCAN's barrier is from single points on the deciding structures, at 520 eV with 2×2×2 k-points. HSE06's adds to each of those the change from r²SCAN to HSE06 in the 96-site cell, where both relaxed the forms and the bands. HSE06 had no search of its own. The barrier has no spin polarisation. Single points at 420 eV, with the searches' k-points, then tested the lowest form and the highest saddle against r²SCAN's triplet and, if that lay under 2.5 eV above, against a start with opposite spins. Warnings about magnetism can come from those. A charged cell has a uniform background, and no correction, which would nearly cancel in a barrier. There is no zero-point, thermal, spin–orbit or added dispersion term.", "known_errors": "Against measured barriers of interstitials, r²SCAN missed 13 in covalent semiconductors, mostly silicon, by 0.11 eV on average (at worst 0.75 too low); 5 of H, Li and He in TiO₂, SnO₂ and In₂O₃ by 0.42 eV on average (at worst 1.15 too low); and 10 loosely measured ones, most in nitrides, by 0.43 eV on average (at worst 1.15 too low). HSE06 did about as well. None was of a halogen or in HfO₂, ZrO₂ or Al₂O₃, and a measured barrier can include trapping or be along a harder direction. The search can miss a lower form or path. A second one, with other random starts and twice the effort, moved 3 of 97 barriers by over 0.1 eV. VASP, on the same structures, came within 0.02 eV of 18 r²SCAN barriers of closed-shell defects in hosts with a gap, on average, and 0.11 at worst.", "doubts": ["Some of these results are doubtful; see the notes after them."], "migration_barrier_eV": {"r2SCAN": null, "HSE06": null}, "why_null": {"r2SCAN": "An elastic band at the top of the path is highest at an end that lies above its own form, so that hop's saddle wasn't found.", "HSE06": "An elastic band at the top of the path is highest at an end that lies above its own form, so that hop's saddle wasn't found."}, "path": {"about": "Structures and energies here are r²SCAN's as relaxed, before the final single points, and energies count from form A. A letter stands for all of a form's copies by symmetry, and a hop may be taken either way. Up to five of the lowest forms are listed, with those on the path. Other atoms than those named may lie well off their sites. A hop's end can differ from its form's energy, since with few k-points the copies do, and since nearly alike structures count as one form.", "forms": {"A": {"r2SCAN_energy_eV": 0.0, "is": "Br between the sites, with a displaced Si atom 2.1 Å from it. Nearest to the guest are 1 C at 1.81 Å, 1 Si at 2.14 Å and 1 C at 2.27 Å."}, "B": {"r2SCAN_energy_eV": 0.6, "is": "Br between the sites. Nearest to the guest are 1 C at 1.82 Å, 1 Si at 2.07 Å and 1 C at 2.25 Å."}, "C": {"r2SCAN_energy_eV": 0.63, "is": "Br between the sites. Nearest to the guest are 1 C at 1.81 Å, 1 Si at 2.07 Å and 1 C at 2.25 Å."}, "D": {"r2SCAN_energy_eV": 0.7, "is": "Br between the sites. Nearest to the guest are 1 C at 1.80 Å and 1 Si at 2.07 Å."}, "E": {"r2SCAN_energy_eV": 0.7, "is": "Br on a site of C, with a displaced C atom 2.6 Å from it. Nearest to the guest are 4 Si at 2.22 to 2.47 Å and 1 C at 2.62 Å."}, "F": {"r2SCAN_energy_eV": 0.8, "is": "Br between the sites. Nearest to the guest are 1 C at 1.81 Å, 1 Si at 2.06 Å and 1 C at 2.25 Å."}, "G": {"r2SCAN_energy_eV": 1.38, "is": "Br 0.8 Å from a site of C, with a displaced C atom 1.7 Å from it. Nearest to the guest are 1 C at 1.74 Å and 1 Si at 2.17 Å."}}, "hops": [{"hop": 1, "between": ["F", "A"], "largest_moves": "Si by 1.5 Å and Br by 0.8 Å", "r2SCAN_energies_along_it_eV": [0.8, 1.54, 0.97, 0.35, 0.0], "is_the_highest": true}, {"hop": 2, "between": ["B", "F"], "largest_moves": "Br by 1.2 Å", "r2SCAN_energies_along_it_eV": [0.6, 0.81, 1.17, 0.89, 0.74]}, {"hop": 3, "between": ["B", "G"], "largest_moves": "C by 0.8 Å and Br by 0.5 Å", "r2SCAN_energies_along_it_eV": [0.6, 0.79, 1.26, 1.43, 1.45]}, {"hop": 4, "between": ["A", "A"], "largest_moves": "Br by 1.0 Å", "r2SCAN_energies_along_it_eV": [0.0, 0.14, 0.33, 0.13, -0.01]}], "a_sequence_of_hops_that_repeats": [1, 2, 3, 3, 2, 1, 4], "at_the_highest_saddle": "Nearest to the guest are 2 C at 1.96 to 2.08 Å and 1 Si at 2.08 Å."}, "r2SCAN_as_relaxed_by_sites_in_the_supercell_eV": {"96": 1.4, "400": 1.54, "96, for the larger cell's form and saddle": 1.4}, "structures": {"about": "The cells are the host's r²SCAN ones. The atoms are those within 4.5 Å of the guest, in Å from it, as r²SCAN relaxed them. The saddle needn't lie beside the lowest form.", "space_group": "P6_3mc (186)", "conventional_cell_ang": [[3.078, 0.0, 0.0], [-1.539, 2.665, 0.0], [0.0, 0.0, 10.077]], "supercell_ang": [[15.388, 0.0, 0.0], [-7.694, 13.326, 0.0], [0.0, 0.0, 20.153]], "lowest_form": ["Br 0.00 0.00 0.00", "C -0.56 0.32 1.70", "Si -0.56 0.33 -2.03", "C 1.17 -0.68 -1.82", "Si 1.11 1.23 1.84", "Si -0.51 -1.58 1.84", "Si 1.06 -2.40 -0.95", "Si 2.61 0.28 -0.95", "C 2.59 0.28 1.01", "C 1.05 -2.38 1.01", "C -2.13 -0.63 -1.75", "C -0.51 2.16 -1.75", "Si -2.12 1.23 1.76", "Si -2.01 -2.36 -0.94", "Si 1.04 2.92 -0.94", "C -2.01 -2.35 0.98", "C 1.03 2.92 0.98", "Si 2.59 -1.50 1.64", "C -0.49 -3.26 -1.56", "C 2.58 2.05 -1.56", "C -3.55 0.29 0.96", "C -2.02 2.93 0.96", "Si -3.57 0.30 -0.95", "Si -2.04 2.94 -0.95", "Si 1.17 -0.67 -3.62", "C 1.10 1.20 3.67", "C -0.49 -1.56 3.67", "C -0.51 0.29 -4.03", "Si -3.57 -1.49 1.62", "Si -0.50 3.83 1.62", "Si -0.49 0.28 4.19", "Si -2.19 -0.68 -3.59", "Si -0.50 2.24 -3.59", "C -2.08 1.20 3.63", "C -3.58 2.07 -1.57", "C 2.60 -3.28 -1.55", "C 4.14 -0.60 -1.55"], "highest_saddle": ["Br 0.00 0.00 0.00", "C 1.23 -0.71 -1.35", "Si -1.53 0.89 -1.08", "C -0.88 0.51 1.81", "Si 0.87 -2.34 -0.54", "Si 2.46 0.43 -0.54", "Si 0.75 1.39 2.14", "Si -0.83 -1.34 2.15", "C 0.75 -2.22 1.40", "C 2.29 0.46 1.40", "C -2.62 -0.47 -1.24", "C -0.90 2.51 -1.25", "Si 0.82 -0.47 -3.10", "Si -2.33 -2.20 -0.49", "Si 0.74 3.12 -0.49", "Si 2.29 -1.32 2.04", "C -0.78 -3.06 -1.14", "C 2.26 2.21 -1.14", "C -2.34 -2.17 1.39", "C 0.71 3.12 1.39", "Si -2.42 1.40 2.10", "C -0.82 0.47 -3.56", "Si -2.44 -0.46 -3.13", "Si -0.82 2.35 -3.13", "Si -4.04 0.47 -0.48", "Si -2.43 3.27 -0.48", "C 2.37 -3.20 -1.14", "C 3.95 -0.45 -1.14", "C -3.92 0.48 1.40", "C -2.37 3.16 1.40", "C 0.75 1.37 4.00", "C -0.81 -1.34 4.00", "C 0.74 -2.23 -3.71", "C 2.30 0.48 -3.71", "Si -0.80 -3.09 -3.04", "Si 2.28 2.23 -3.04", "Si 3.86 -2.23 -0.50"]}, "notes_on_the_results": {"doubts": ["In r²SCAN a form with the displaced host atom further from the guest, or the host further rearranged, lies up to 0.6 eV below the lowest compact form. It isn't the zero here, so the barrier may be too low by that much, or the defect may break up before it travels."]}, "warnings_in_any_run_including_those_set_aside": {"cutoff_below_recommended": "The cutoff of 420 eV is below the recommended 500 eV.", "neb_end_point": "The last end point has a residual force of 0.354 eV/Å, so the barrier from this end point is underestimated.", "barrier_in_doubt": "The path is highest at an end point, so it has no barrier, to the accuracy of force_tolerance.", "lost_moment": "An atom or the cell lost its initial magnetic moment."}, "run_times": ["a first look at one charge, with several r²SCAN relaxations side by side, in our DFT code (97 atoms): 116 s on 16 vCPUs (AMD EPYC).", "a stretch of the search, which is many r²SCAN relaxations and elastic bands, in our DFT code, 3 runs (97 to 401 atoms): 3,599 to 6,486 s each on 16 vCPUs (AMD EPYC).", "r²SCAN single point, in our DFT code, 2 runs (97 atoms): 14 to 16 s each on 16 vCPUs (AMD EPYC).", "r²SCAN single point, at the higher cutoff and on the finer mesh, in our DFT code, 4 runs (401 atoms): 283 to 398 s each on 16 vCPUs (AMD EPYC).", "relaxations in r²SCAN and then in HSE06, in our DFT code (97 atoms): 49 s on 16 vCPUs (AMD EPYC).", "elastic bands in r²SCAN and then in HSE06, with their ends' relaxations, in our DFT code, 3 runs (97 atoms): 185 to 298 s each on 16 vCPUs (AMD EPYC).", "HSE06 single point, in our DFT code (97 atoms): 41 s on 16 vCPUs (Intel Xeon).", "r²SCAN single points that test a closed shell against spin-polarised states, in our DFT code (401 atoms): 483 s on 16 vCPUs (AMD EPYC).", "r²SCAN and HSE06 single points that test a closed shell against spin-polarised states, in our DFT code, 2 runs (97 atoms): 105 to 135 s each on 16 vCPUs (AMD EPYC)."]}